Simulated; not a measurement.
{"property": "XPS core-level shifts at a defect", "host": "α-quartz SiO₂", "formula": "SiO2", "space_group": "P3_221", "defect": "Zr on a site of Si next to an interstitial H", "symbol": "Zr_Si–H_i(-1)", "charge": -1, "series": ["Core-level shifts of Zr in α-quartz SiO₂", "Core-level shifts of the host's atoms around a guest on a site of Si next to an interstitial H in α-quartz SiO₂"], "method": "Every value is calculated by DFT, and not measured, in the plane-wave PAW program VASP 6.6.1. The cell has 144 sites, on a lattice from r²SCAN in our DFT code, with one mean-value k-point, a cutoff of 410 eV and the PAW files H, O, Si_GW and Zr_sv. The start is the lowest state of this charge in an earlier search of many sites, shapes and spins, in r²SCAN and HSE06. Its relaxation is in the meta-GGA r²SCAN, as a closed shell. That state's bonds, charges and core levels are used to choose at most three atoms, within 5.5 Å of the defect. On that structure, r²SCAN, the screened hybrid HSE06 and the GGA PBEsol give each one's binding energy as the difference of two total energies (ΔSCF), without and with a whole core hole. Its electron leaves the cell, the valence electrons relax, and the atoms and the other core electrons are held. The hole has no spin, and there is no spin–orbit coupling. Such an energy holds a constant of the PAW file, so only its shift is given, from a reference in the same supercell. Our own code aligns each cell with the perfect one by its far atoms' core levels, and takes out the potential of a charged defect's images, as Kumagai and Oba's point charges (Phys. Rev. B 89, 195205) in the crystal's calculated static permittivity. Bader charges are from critic2, with the smooth valence density summed in the whole density's basins, so they can differ from all-electron ones. The warm-ups start from neutral atoms' density, which in a charged cell draws a harmless warning from VASP's mixer (BRMIX).", "definitions": "A positive shift is to a higher binding energy. It's that between two peaks of one sample, with one Fermi level, in the limit of few defects. A defect that moves the Fermi level also moves all the peaks together, which isn't counted. A charged defect's own potential is counted, with no screening by free carriers or by a nearby defect of the other sign. The initial-state part is from the Kohn–Sham core level in the ground state, and the screening part is the rest, which is negative where the electrons screen the hole better than at the reference. The final state is the one that an SCF with a closed shell reached, and there are no satellites, widths or intensities. Few atoms lie beside a dilute defect, so a shift doesn't show that its peak could be seen. A small v is a vacancy.", "lab_check": "This method missed its lab check, whose mark was a mean miss of 25%. On 36 shifts of a host's atom with one or two known bonds changed, r²SCAN's mean miss was 0.63 eV, or 56% of the measured shifts' mean size (59% in HSE06 and 52% in PBEsol). Of the 34 that were measured at 0.3 eV or more, it gave 33 the right sign and 1 almost no shift, but it gave the smaller shift of Si–H in silicon the wrong sign. All are lines of O, C, Si, Ge or As, so no metal's line was checked, and none was measured at a lone defect in a bulk crystal. They are of the same bond at a surface, at an interface or in a film, where its strain, screening and charge differ. Our shift was too large in 13 of the 14 where our defect was charged (mostly O–H), and too small in 15 of the 22 where it was neutral. On 6 shifts between two forms of a guest, mostly in heavily doped or implanted samples, r²SCAN's mean miss was 2.55 eV (89%), with every sign right. Most of that miss is from two shifts in SiO₂ between forms of opposite charge, which it made about 2.5 times too large.", "known_error": "In our tests in r²SCAN, a cell about twice as large moved 35 shifts at 16 charged defects by a mean 0.02 eV (1.5% of their mean size) and at most 0.08, and 12 shifts at 6 neutral ones by a mean 0.04 eV (6%) and at most 0.15, at a deep defect in silicon. A cutoff of 600 eV with harder PAW files for the light elements moved 20 shifts by a mean 0.01 eV (0.7%). Like atoms' core levels in the perfect cells differ by up to 0.04 eV, and mostly by under 0.01, so a shift of under 0.1 eV means little. Searching 61 defects again, with three times the random moves, found a lower state at 7 of their 183 stable charges (4%).", "notes": ["H has no core level.", "In our tests on a few gas molecules, the frozen core of this PAW file for Si made Si 2p shifts about 10% larger than all-electron ΔSCF's in PySCF with bonds to F or Cl, and about 20% with bonds to O."], "lines": [{"line": "Zr 3d", "atom": "Zr1", "which": "the defect's own Zr", "neighbours_in_r²SCAN": "1 H at 1.92 Å and 4 O at 1.96 to 2.00 Å", "Bader_charge_in_r²SCAN_e": 2.55, "against": "the line of Zr_Si(0) in the same crystal", "shift_eV": {"r²SCAN": -1.73, "HSE06": -1.78, "PBEsol": -1.71}, "agreement_between_methods": "The three methods agree on the sign. They span 0.07 eV, or 4% of their mean size.", "parts_in_r²SCAN_eV": {"initial_state": -1.5, "screening": -0.23}, "alignment_and_images_included_in_r²SCAN_eV": -0.71, "reference_sites_in_r²SCAN": [{"neighbours": "4 O at 1.93 to 1.94 Å", "Bader_charge_e": 2.63}]}, {"line": "O 1s", "atom": "O6", "which": "the O whose bonds the defect changes most, or one of several such, which is on or near a site of its own, 2.0 Å from the nearest part of the defect", "neighbours_in_r²SCAN": "1 Si at 1.63 Å and 1 Zr at 2.00 Å", "Bader_charge_in_r²SCAN_e": -1.44, "against": "the line of O in the perfect crystal", "shift_eV": {"r²SCAN": -3.15, "HSE06": -3.14, "PBEsol": -3.04}, "agreement_between_methods": "The three methods agree on the sign. They span 0.11 eV, or 4% of their mean size.", "parts_in_r²SCAN_eV": {"initial_state": -2.24, "screening": -0.91}, "alignment_and_images_included_in_r²SCAN_eV": -0.64, "reference_sites_in_r²SCAN": [{"neighbours": "2 Si at 1.61 to 1.62 Å", "Bader_charge_e": -1.62}]}, {"line": "Si 2p", "atom": "Si3", "which": "of the Si at and around the defect, the one with the largest initial-state shift, which is on or near a site of its own, 1.7 Å from the nearest part of the defect", "neighbours_in_r²SCAN": "4 O at 1.63 to 1.67 Å and 1 H at 1.74 Å", "Bader_charge_in_r²SCAN_e": 3.19, "against": "the line of Si in the perfect crystal", "shift_eV": {"r²SCAN": -1.88, "HSE06": -1.88, "PBEsol": -1.85}, "agreement_between_methods": "The three methods agree on the sign. They span 0.03 eV, or 2% of their mean size.", "parts_in_r²SCAN_eV": {"initial_state": -1.53, "screening": -0.35}, "alignment_and_images_included_in_r²SCAN_eV": -0.63, "reference_sites_in_r²SCAN": [{"neighbours": "4 O at 1.61 to 1.62 Å", "Bader_charge_e": 3.23}]}], "structure_in_r²SCAN": {"shape": "One Zr lies on a 4-fold site of Si, with 1 H at 1.92 Å and 4 O at 1.96 to 2.00 Å. One H lies between the sites, with 1 Si at 1.74 Å and 1 Zr at 1.92 Å. Those two atoms are 1.92 Å apart.", "largest_force_eV_per_Å": 0.03, "triplet_above_the_closed_shell_at_this_structure_and_k_point_eV": 5.34, "nearest_and_most_shifted_atoms": {"columns": "atom, x, y and z (Å from the defect's middle), Bader charge (e), and initial-state shift (eV; O 1s, Si 2p and Zr 3d) from its own site in the perfect crystal, or for one of the defect's own atoms from its reference", "rows": ["Zr1 -0.010 0.882 -0.385 +2.55 -1.50", "H2 0.010 -0.882 0.385 -0.61 –", "Si3 1.532 -0.907 1.235 +3.19 -1.53", "O4 -1.144 2.314 0.336 -1.47 -1.43", "O5 1.095 1.586 -1.880 -1.47 -1.64", "O6 1.500 0.695 0.914 -1.44 -2.24", "O7 -1.347 -0.130 -1.484 -1.48 -1.98", "O8 1.782 -2.050 0.067 -1.62 -1.50", "O9 0.653 -1.454 2.535 -1.61 -1.20", "O10 -1.875 -0.725 1.992 -1.62 -0.67", "Si11 -0.826 -1.253 3.117 +3.23 -0.81", "Si12 -1.018 -1.355 -2.436 +3.21 -1.28", "O13 -1.420 -2.764 -1.733 -1.62 -0.78", "Si14 -0.960 3.449 1.442 +3.22 -1.02", "O15 0.555 -1.431 -2.850 -1.62 -0.77", "Si16 1.619 2.999 -2.383 +3.22 -1.06", "O17 3.071 -0.976 1.892 -1.62 -1.80"]}, "references": {"Zr_Si(0)": "One Zr lies on a 4-fold site of Si, with 4 O at 1.93 to 1.94 Å."}, "primitive_cell_Å": ["4.9192 0.0000 0.0000", "-2.4596 4.2602 0.0000", "0.0000 0.0000 5.4160"], "supercell_matrix": [[-2, 1, 0], [-2, -3, 0], [2, 1, 2]], "nearest_image_Å": 13}, "run_times": ["r²SCAN relaxation in VASP, with core levels and a triplet's single point, 2 runs (144 to 145 atoms): 1,239 to 1,240 s each on 16 vCPUs (AMD EPYC, Intel Xeon).", "r²SCAN relaxation of the perfect cell in VASP, with core levels and Bader charges (144 atoms): 271 s on 16 vCPUs (Intel Xeon).", "r²SCAN single point in VASP, and its Bader charges in critic2, 3 runs (144 to 145 atoms): 190 to 238 s each on 16 vCPUs (AMD EPYC, Intel Xeon).", "r²SCAN single points without a core hole and with each, in VASP, from a semilocal warm-up, 4 runs (144 to 145 atoms): 248 to 1,841 s each on 16 vCPUs (AMD EPYC, Intel Xeon).", "HSE06 single point without a core hole, in VASP, from a semilocal warm-up, 3 runs (144 to 145 atoms): 581 to 883 s each on 16 vCPUs (AMD EPYC).", "HSE06 single point with a core hole, in VASP, from a semilocal warm-up, 6 runs (144 to 145 atoms): 633 to 1,174 s each on 16 vCPUs (AMD EPYC, Intel Xeon).", "PBEsol single points without a core hole and with each, in VASP, from a semilocal warm-up, 4 runs (144 to 145 atoms): 152 to 488 s each on 16 vCPUs (AMD EPYC).", "PBEsol single point without a core hole, in VASP, from a semilocal warm-up (144 atoms): 74 s on 16 vCPUs (Intel Xeon)."]}